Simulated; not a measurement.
{"formula": "K2SO4", "space_group": "Pnma", "property": "band gap", "method": {"name": "HSE06, without phonons or spin–orbit coupling, but for the values that name the coupling", "program": "dft"}, "caution": "The crystal's structure or ground state is in some doubt; see the notes after the results.", "structure": {"cell": {"a": 7.459, "b": 5.74, "c": 10.038}, "sites": [["K", "4c", 0.0115, 0.25, 0.2013], ["K", "4c", 0.3295, 0.25, 0.9105], ["S", "4c", 0.2672, 0.25, 0.58], ["O", "4c", 0.2013, 0.25, 0.4399], ["O", "4c", 0.4652, 0.25, 0.5834], ["O", "8d", 0.1976, 0.0388, 0.6482]], "relaxed_in": "r²SCAN", "starting_structure": "a measured one from the Crystallography Open Database"}, "values": {"band_gap_eV": 7.37, "gap_type": "direct", "valence_top_at": "Γ", "conduction_bottom_at": "Γ", "least_direct_gap_eV": 7.37, "band_gap_with_spin_orbit_eV": 7.37}, "ground_state": {"method": "r²SCAN", "program": "dft", "energy_above_hull_meV_per_atom": 0, "band_gap_eV": 6.29, "magnetic_order": "none"}, "notes_on_the_results": {"notes": ["Spin–orbit coupling doesn't change the gap in r²SCAN on this structure, and so is taken not to change HSE06's.", "The remaining notes are on the crystal's structure and ground state.", "Learned potentials relaxed some other structures of this formula and put them higher, and DFT didn't calculate them, so one may still be lower."], "on_the_method": {"known_error": "In our tests on 19 crystals other than halides to which it gave over 6 eV, HSE06 missed the measured gap, mostly an edge of absorption, by 0.65 eV on average, and was usually too narrow."}}, "run_times": {"this_property": ["HSE06 single point with band energies (28 atoms, 18 k-points, bands at 7 k-points): 46 s on 16 vCPUs (AMD EPYC).", "r²SCAN+SOC single point with band energies (28 atoms, 24 k-points, with a search for the band edges over many further k-points): 26 s on 16 vCPUs (AMD EPYC).", "Together these used 19 vCPU-minutes.", "Of these, the runs added for a study of the band edges with spin–orbit coupling (methods run: r²SCAN+SOC) used 6.9 vCPU-minutes.", "A calculation may also rest on runs that weren't added for it."]}}